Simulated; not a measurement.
{"formula": "Bi2O2S", "space_group": "Pnnm", "property": "barrier to an ion's migration", "of": {"ion": "Bi", "charge": 3, "mechanism": "vacancy", "path": "the easiest"}, "method": {"name": "r²SCAN in a supercell, on paths from nudged elastic bands in the learned potential PET-MAD", "program": "The DFT code, with UPET 0.3.1 and ASE 3.30 for the paths"}, "notes": ["The barrier is the least energy, above the lowest form of one isolated vacancy, at which the hops that were found join into an endless path. The energy to make the vacancy, its binding to other defects, and zero-point motion are left out.", "The supercell has 80 atoms and repeats every 11.0 Å, with the crystal's lattice held. The vacancy is made by removing Bi³⁺, against a uniform background charge, so no polaron goes with it. A real vacancy may take a lower charge than that.", "The potential's own values and the size corrections come from structures that the learned potential PET-MAD relaxed and DFT didn't. The potential was trained on r²SCAN, and has no notion of charge.", "Each energy has its own size correction, for the strain between the defect and its periodic copies, which the potential finds in a cell of 320 atoms. By a sum over point charges, the charge's interaction with its copies makes the barrier too high by about 1.2 eV divided by the static permittivity, which wasn't calculated.", "Fixed settings of the search for hops, unless a run says otherwise: BFGS relaxes the defect's forms to 0.015 eV/Å or for 150 steps, whichever comes first. A band starts with 5 to 9 images between its ends, and has springs of 1 eV/Å² and the improved tangent. FIRE moves it to 0.3 eV/Å or for 25 steps, and then, with its top image climbing and looser limits for the others, to 0.04 eV/Å or for 80 steps. A band that passes a resting place is split there. A top image that hasn't settled is then moved on its own, by BFGS. A hop is given up if its ends relax to other places, if over 0.12 eV/Å is left on its top image, or if an atom jumps over 2.2 Å between images. In a larger cell BFGS relaxes each form and saddle to 0.01 eV/Å or for 110 steps, with a saddle kept from moving along its band. Any band still running 120 minutes into the search is stopped, and so is any relaxation at 180 minutes.", "Fixed settings of DFT's correction of a hop: it takes up to 10 quasi-Newton steps, which start from the potential's force constants and move no atom over 0.2 Å. They end once the next is predicted to change the energy by under 0.02 eV, or 0.06 after the last that is allowed, and that change is added. A saddle whose first forces reach 0.15 eV/Å (rms) is also tested by a step off it.", "The values leave out spin–orbit coupling.", "The remaining notes are on the crystal's structure and ground state.", "Without spin–orbit coupling, the gap in r²SCAN of a compound of Pb, Bi or Po can be far wider than the real one, as it is in PbTe and Bi₂Te₃.", "With spin–orbit coupling a gap in r²SCAN is usually too narrow, so it needn't be nearer the real one than the gap without."], "caution": "Some of these results are doubtful; see the notes after them.", "structure": {"cell": {"a": 3.92, "b": 11.965, "c": 3.849}, "sites": [["Bi", "4g", 0.1111, 0.3556, 0], ["O", "4g", 0.4232, 0.7486, 0], ["S", "2a", 0, 0, 0]], "relaxed_in": "r²SCAN", "starting_structure": "a calculated one from the Materials Project"}, "values": {"barrier_eV": 2.08, "path_crosses_the_crystal": "along c", "hops_calculated_in_DFT": [{"between": "two Bi sites", "length_Å": 3.85, "direction": "along c", "saddle_above_the_lowest_form_eV": 2.08}, {"between": "two Bi sites", "length_Å": 3.92, "direction": "along a", "saddle_above_the_lowest_form_eV": 2.19}], "neighbours_of_the_moving_ion": {"at_the_limiting_saddle": "2 O at 2.12 to 2.33 Å, 1 more O at 2.64 Å and 2 S at 2.78 Å", "nearest_other_atom_there": "Bi at 3.24 Å", "nearest_O_there_had_they_not_moved": "1.46 to 2.73 Å", "nearest_O_when_it_is_on_its_lattice_site": "4 at 2.21 to 2.44 Å"}, "size_correction_in_the_barrier_eV": 0.08, "by_the_learned_potential_alone": {"barrier_eV": 2.0, "energies_along_the_limiting_hop_without_size_correction_eV": [0.03, 0.08, 0.11, 0.15, 0.33, 0.78, 1.93, 0.79, 0.03], "limiting_hop_bows_by_Å": 0.5}}, "ground_state": {"method": "r²SCAN", "program": "dft", "energy_above_hull_meV_per_atom": 0, "magnetic_order": "none"}, "notes_on_the_results": {"notes": ["On the potential's vacancy and saddle, r²SCAN found forces of 0.09 eV/Å (rms). Relaxing them in r²SCAN moved atoms by up to 0.07 Å. That took 1 step for the vacancy and 1 step for the saddle.", "No barrier is given for all three directions, since the search in the learned potential failed to reach the saddle of a hop that may decide the barrier, and a second search, in PET-OMat, gave no sound path either.", "In the supercell the potential has 1.93 eV for the saddle that limits its own easiest path, and on the same structures, with no atom moved, a second potential, PET-OMat, has 1.97 eV.", "The search follows a limited number of forms and hops, and can miss a lower path. Of 6 candidate hops, 4 were followed to a saddle."]}, "run_times": {"this_property": ["The learned potential PET-MAD, relaxations and nudged elastic bands for a vacancy's hops (79 atoms, at least 4 paths, minima and saddles relaxed again with 319 atoms): 6.5 min on 16 vCPUs (Intel Xeon).", "The learned potential PET-MAD, finite-difference Hessian to precondition DFT's steps, 3 runs (79 atoms): 67 to 81 s each on 4 vCPUs (AMD EPYC), summing to 3.8 min.", "r²SCAN single point, 6 runs (79 atoms, 1 k-point, charged cell): 52 s to 2.0 min each on 4 vCPUs, summing to 9.1 min.", "Together these used 2.6 vCPU-hours."]}}